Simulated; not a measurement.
{"formula": "ZnTa2O6", "space_group": "P4_2/mnm", "property": "shifts of the vibrations at Γ with pressure", "method": {"name": "harmonic modes at Γ, from force constants by perturbation theory in r²SCAN, in cells with 2% less and more volume, with the shape and atoms relaxed", "program": "The DFT code, with our own scripts for the modes and their slopes", "known_error": "In our tests on 14 insulators without moments, half of 62 measured slopes, all under 10 cm⁻¹ per GPa, were met within 0.4, and nine in ten within 1.1."}, "notes": ["A Grüneisen parameter is −d ln ν/d ln V, and a slope is that times the frequency over the bulk modulus, both at zero pressure and 0 K.", "Under 50 cm⁻¹ neither a Grüneisen parameter nor a slope counts as a value, since a small error in the forces can change them much.", "In our tests, two codes' Grüneisen parameters differed by up to 0.15 for lines above 170 cm⁻¹, and mostly by up to 0.4 for those from 90 to 150, and none under 90 was compared. For a line near 90 cm⁻¹ that pressure softens fast, they were −5.9 and −4.4.", "Polar modes are taken at their transverse frequencies.", "The values leave out spin–orbit coupling.", "The remaining notes are on the crystal's structure and ground state.", "In a wide-gap oxide of Ti, V, Nb, Ta, Mo or W, the gap in r²SCAN is typically 0 to 15% below the measured edge of absorption, by our tests."], "values": {"highest_mode_slope_cm-1_per_GPa": 4.5, "highest_mode_gruneisen_parameter": 1.04, "least_gruneisen_parameter_of_modes_from_50_cm-1": -5.8, "modes": [{"frequency_cm-1": 28, "symmetry": "Eg", "allowed_in": "Raman", "gruneisen_parameter": null, "slope_cm-1_per_GPa": null, "kinetic_energy_and_motion": "Ta 99%"}, {"frequency_cm-1": 95, "symmetry": "Eu", "allowed_in": "infrared", "gruneisen_parameter": 3.3, "slope_cm-1_per_GPa": 1.5, "kinetic_energy_and_motion": "Zn 78%, Ta 21%"}, {"frequency_cm-1": 107, "symmetry": "B1u", "allowed_in": "neither Raman nor infrared", "gruneisen_parameter": 0.9, "slope_cm-1_per_GPa": 0.5, "kinetic_energy_and_motion": "Ta 68%, Zn 29%"}, {"frequency_cm-1": 132, "symmetry": "B1g", "allowed_in": "Raman", "gruneisen_parameter": -5.8, "slope_cm-1_per_GPa": -3.7, "kinetic_energy_and_motion": "O 100%"}, {"frequency_cm-1": 156, "symmetry": "Eu", "allowed_in": "infrared", "gruneisen_parameter": 4.5, "slope_cm-1_per_GPa": 3.4, "kinetic_energy_and_motion": "Zn 80%"}, {"frequency_cm-1": 167, "symmetry": "Eg", "allowed_in": "Raman", "gruneisen_parameter": 0.5, "slope_cm-1_per_GPa": 0.4, "kinetic_energy_and_motion": "Ta 53%, O 47%"}, {"frequency_cm-1": 195, "symmetry": "A1u", "allowed_in": "neither Raman nor infrared", "gruneisen_parameter": -1.73, "slope_cm-1_per_GPa": -1.6, "kinetic_energy_and_motion": "O 100%"}, {"frequency_cm-1": 204, "symmetry": "Eu", "allowed_in": "infrared", "gruneisen_parameter": 0.85, "slope_cm-1_per_GPa": 0.8, "kinetic_energy_and_motion": "O 73%, Ta 23%"}, {"frequency_cm-1": 209, "symmetry": "A2u", "allowed_in": "infrared", "gruneisen_parameter": 3.17, "slope_cm-1_per_GPa": 3.2, "kinetic_energy_and_motion": "Zn 84%; stretches Zn–O"}, {"frequency_cm-1": 210, "symmetry": "B2g", "allowed_in": "Raman", "gruneisen_parameter": 1.27, "slope_cm-1_per_GPa": 1.3, "kinetic_energy_and_motion": "Ta 86%"}, {"frequency_cm-1": 223, "symmetry": "A2g", "allowed_in": "neither Raman nor infrared", "gruneisen_parameter": -0.94, "slope_cm-1_per_GPa": -1.0, "kinetic_energy_and_motion": "O 100%"}, {"frequency_cm-1": 224, "symmetry": "Eu", "allowed_in": "infrared", "gruneisen_parameter": 2.31, "slope_cm-1_per_GPa": 2.5, "kinetic_energy_and_motion": "Ta 64%, Zn 25%"}, {"frequency_cm-1": 229, "symmetry": "B1u", "allowed_in": "neither Raman nor infrared", "gruneisen_parameter": 1.52, "slope_cm-1_per_GPa": 1.7, "kinetic_energy_and_motion": "Zn 69%, Ta 26%"}, {"frequency_cm-1": 231, "symmetry": "Eg", "allowed_in": "Raman", "gruneisen_parameter": 1.92, "slope_cm-1_per_GPa": 2.2, "kinetic_energy_and_motion": "O 59%, Ta 41%"}, {"frequency_cm-1": 240, "symmetry": "A1g", "allowed_in": "Raman", "gruneisen_parameter": 0.77, "slope_cm-1_per_GPa": 0.9, "kinetic_energy_and_motion": "Ta 99%"}, {"frequency_cm-1": 264, "symmetry": "A2u", "allowed_in": "infrared", "gruneisen_parameter": 1.99, "slope_cm-1_per_GPa": 2.6, "kinetic_energy_and_motion": "O 71%, Ta 26%; stretches Ta–O"}, {"frequency_cm-1": 307, "symmetry": "Eu", "allowed_in": "infrared", "gruneisen_parameter": 0.11, "slope_cm-1_per_GPa": 0.2, "kinetic_energy_and_motion": "O 100%"}, {"frequency_cm-1": 323, "symmetry": "B1g", "allowed_in": "Raman", "gruneisen_parameter": 0.39, "slope_cm-1_per_GPa": 0.6, "kinetic_energy_and_motion": "O 100%"}, {"frequency_cm-1": 380, "symmetry": "Eg", "allowed_in": "Raman", "gruneisen_parameter": 1.65, "slope_cm-1_per_GPa": 3.0, "kinetic_energy_and_motion": "O 94%; stretches Zn–O"}, {"frequency_cm-1": 403, "symmetry": "B2u", "allowed_in": "neither Raman nor infrared", "gruneisen_parameter": -0.13, "slope_cm-1_per_GPa": -0.3, "kinetic_energy_and_motion": "O 100%"}, {"frequency_cm-1": 409, "symmetry": "B1u", "allowed_in": "neither Raman nor infrared", "gruneisen_parameter": 1.95, "slope_cm-1_per_GPa": 3.9, "kinetic_energy_and_motion": "O 97%; stretches Zn–O and Ta–O"}, {"frequency_cm-1": 422, "symmetry": "Eu", "allowed_in": "infrared", "gruneisen_parameter": 1.66, "slope_cm-1_per_GPa": 3.4, "kinetic_energy_and_motion": "O 93%; stretches Zn–O"}, {"frequency_cm-1": 431, "symmetry": "A2g", "allowed_in": "neither Raman nor infrared", "gruneisen_parameter": 0.14, "slope_cm-1_per_GPa": 0.3, "kinetic_energy_and_motion": "O 100%"}, {"frequency_cm-1": 445, "symmetry": "Eg", "allowed_in": "Raman", "gruneisen_parameter": 1.37, "slope_cm-1_per_GPa": 3.0, "kinetic_energy_and_motion": "O 100%; stretches Ta–O"}, {"frequency_cm-1": 451, "symmetry": "A1g", "allowed_in": "Raman", "gruneisen_parameter": 1.48, "slope_cm-1_per_GPa": 3.3, "kinetic_energy_and_motion": "O 99%; stretches Zn–O"}, {"frequency_cm-1": 504, "symmetry": "Eu", "allowed_in": "infrared", "gruneisen_parameter": 1.8, "slope_cm-1_per_GPa": 4.4, "kinetic_energy_and_motion": "O 93%; stretches Ta–O"}, {"frequency_cm-1": 513, "symmetry": "B2g", "allowed_in": "Raman", "gruneisen_parameter": 1.44, "slope_cm-1_per_GPa": 3.6, "kinetic_energy_and_motion": "O 93%; stretches Zn–O"}, {"frequency_cm-1": 547, "symmetry": "A2u", "allowed_in": "infrared", "gruneisen_parameter": 1.42, "slope_cm-1_per_GPa": 3.8, "kinetic_energy_and_motion": "O 100%; stretches Ta–O"}, {"frequency_cm-1": 563, "symmetry": "Eu", "allowed_in": "infrared", "gruneisen_parameter": 1.71, "slope_cm-1_per_GPa": 4.7, "kinetic_energy_and_motion": "O 100%; stretches Ta–O"}, {"frequency_cm-1": 567, "symmetry": "Eg", "allowed_in": "Raman", "gruneisen_parameter": 1.32, "slope_cm-1_per_GPa": 3.6, "kinetic_energy_and_motion": "O 100%; stretches Ta–O"}, {"frequency_cm-1": 626, "symmetry": "B1u", "allowed_in": "neither Raman nor infrared", "gruneisen_parameter": 2.1, "slope_cm-1_per_GPa": 6.4, "kinetic_energy_and_motion": "O 100%; stretches Ta–O"}, {"frequency_cm-1": 640, "symmetry": "A1g", "allowed_in": "Raman", "gruneisen_parameter": 2.04, "slope_cm-1_per_GPa": 6.4, "kinetic_energy_and_motion": "O 100%; stretches Ta–O"}, {"frequency_cm-1": 678, "symmetry": "B2g", "allowed_in": "Raman", "gruneisen_parameter": 1.1, "slope_cm-1_per_GPa": 3.6, "kinetic_energy_and_motion": "O 94%; stretches Ta–O and Zn–O"}, {"frequency_cm-1": 678, "symmetry": "A1g", "allowed_in": "Raman", "gruneisen_parameter": 1.16, "slope_cm-1_per_GPa": 3.8, "kinetic_energy_and_motion": "O 100%; stretches Zn–O and Ta–O"}, {"frequency_cm-1": 703, "symmetry": "B1u", "allowed_in": "neither Raman nor infrared", "gruneisen_parameter": 0.65, "slope_cm-1_per_GPa": 2.2, "kinetic_energy_and_motion": "O 95%; stretches Ta–O"}, {"frequency_cm-1": 866, "symmetry": "A2u", "allowed_in": "infrared", "gruneisen_parameter": 1.02, "slope_cm-1_per_GPa": 4.3, "kinetic_energy_and_motion": "O 100%; stretches Ta–O"}, {"frequency_cm-1": 890, "symmetry": "B2g", "allowed_in": "Raman", "gruneisen_parameter": 1.04, "slope_cm-1_per_GPa": 4.5, "kinetic_energy_and_motion": "O 99%; stretches Ta–O"}], "bulk_modulus_GPa": 205, "percent_change_of_axes_for_1_percent_of_volume": {"a": 0.39, "c": 0.21}}, "structure": {"cell": {"a": 4.739, "c": 9.188}, "sites": [["Zn", "2a", 0, 0, 0], ["Ta", "4e", 0, 0, 0.332], ["O", "4f", 0.3109, 0.3109, 0], ["O", "8j", 0.2957, 0.2957, 0.323]], "relaxed_in": "r²SCAN", "starting_structure": "a calculated one from the Materials Cloud three-dimensional crystals database, as copied in the data set Massive Atomic Diversity"}, "ground_state": {"method": "r²SCAN", "program": "dft", "energy_above_hull_meV_per_atom": 7, "magnetic_order": "none"}, "notes_on_the_results": {"notes": ["A separate calculation of its harmonic spectrum, by frozen waves, found no imaginary mode at its own wavevectors.", "The remaining notes are on the crystal's structure and ground state.", "The crystal lies 7 meV per atom above another structure of this formula, a measured one (COD 2002311) in space group Pbcn."]}, "run_times": {"this_property": ["r²SCAN relaxation in a fixed cell, 5 runs (18 atoms, 192 k-points): from 10 s (1 step) to 15 s (5 steps) on 16 vCPUs (AMD EPYC), summing to 65 s.", "r²SCAN DFPT Γ-point phonons with their ground state, 3 runs (18 atoms, 75 k-points): 19 to 38 s each on 16 vCPUs (AMD EPYC), summing to 87 s.", "Together these used 41 vCPU-minutes."]}}